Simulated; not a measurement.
{"formula": "ZnInAsTe", "space_group": "R3m", "property": "point defect", "of": {"defect": "Eu on In's site"}, "method": {"name": "HSE06 supercell at one k-point, with the atoms held where r²SCAN+rVV10 left them after a search in PBEsol, and corrected for its size", "program": "VASP 6.6.1, with our DFT code for the band gap and the permittivities, and pydefect 0.10.1 for the correction", "known_error": "Levels of a 4f shell weren't checked against measurement, but in r²SCAN Eu's lay 1.1 and 2.9 eV nearer the valence band, in two crystals, than an empirical model of spectra puts them."}, "notes": ["Charges from 0 to −2 were calculated, in a supercell of 48 atoms whose images lie 11.4 Å apart. There, at one mean-value k-point, away from Γ, VASP relaxed eleven defect structures with PBEsol, and then, with r²SCAN+rVV10, the best at each charge that the defect held. A relaxation stops, often at its first step in the second functional, once it is predicted to gain under 4 meV more in the first or 8 meV in the second, and that gain is counted. One that runs out of steps may have up to 50 meV left. The size correction (after Kumagai and Oba) uses a static permittivity of 12.9.", "Each charge's spin was set by Hund's rule. An electron that might trap itself beside it wasn't sought.", "The remaining notes are on the crystal's structure and ground state.", "Without spin–orbit coupling, a narrow gap in r²SCAN+rVV10 of a compound of Sb, Te, Hg or Tl can be too wide as well as too narrow.", "With spin–orbit coupling a gap in r²SCAN+rVV10 is usually too narrow, so it needn't be nearer the real one than the gap without."], "caution": "Some of these results are doubtful; see the notes after them.", "structure": {"cell": {"a": 4.303, "c": 21.095}, "sites": [["Zn", "3a", 0, 0, 0], ["In", "3a", 0, 0, 0.4875], ["As", "3a", 0, 0, 0.1149], ["Te", "3a", 0, 0, 0.6227]], "relaxed_in": "r²SCAN+rVV10", "starting_structure": "a calculated one, made by putting other elements into a structure from the Materials Project or the Crystallography Open Database and relaxing it with the learned potential PET-OMat"}, "values": {"stable_charges": null, "transition_levels": null}, "ground_state": {"method": "r²SCAN+rVV10", "program": "our DFT code", "energy_above_hull_meV_per_atom": 10, "magnetic_order": "none"}, "notes_on_the_results": {"notes": ["VASP then ran HSE06 on two of the defect's structures and on the perfect cell, with the atoms held. Those are the states that were stable in r²SCAN or might become so, with any other spin that lay lowest in PBEsol but that neither of the two could hold, and the hybrid hasn't tested any other charge. The valence-band top is the perfect cell's highest level, moved by r²SCAN's step from its k-point to the true top, and the gap of 1.0 eV is HSE06's by our DFT code. These values leave out spin–orbit coupling, which narrows the ground state's gap by 0.19 eV.", "Its levels in HSE06 aren't settled, since not every run finished soundly.", "Counting from the valence-band top, the study from r²SCAN+rVV10's energies, in the same gap, has (0/−1) at 0.74 eV.", "These further numbers aren't settled. HSE06 has only a state at a charge of −1, and so no level."]}, "run_times": {"this_property": ["Our DFT code, r²SCAN single point, 2 runs (4 atoms): 5 s (108 k-points) and 6 s (392 k-points) on 4 vCPUs.", "Our DFT code, r²SCAN single point with band energies, 5 runs (4 atoms, 196 k-points): from 7 s (bands at 4 k-points) to 19 s (bands at 150 k-points) on 4 vCPUs, summing to 52 s.", "Our DFT code, HSE06 single point with band energies (4 atoms, 196 k-points, bands at 2 k-points): 53 s on 16 vCPUs (AMD EPYC).", "Our DFT code, r²SCAN DFPT Γ-point phonons, permittivity and Born charges with their ground state (4 atoms, 392 k-points, further k-points of its own for the field's response): 73 s on 16 vCPUs (AMD EPYC).", "pydefect, finite-size charge corrections, 11 runs: 1 to 3 s each on 4 vCPUs, summing to 22 s.", "Its runs, timed or not, include those on the perfect crystal, and the semilocal search for the defect's structures."]}}